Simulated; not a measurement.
{"formula": "SrCaNi10", "space_group": "Pmmm", "property": "orbital make-up of the electronic states", "method": {"name": "r²SCAN, with Löwdin's projections of the states", "program": "our DFT code", "known_error": "In our tests on 61 crystals, our DFT code and VASP agreed within 0.05 eV on a centre and 1 point on a share nine times in ten, but another choice of orbitals often changes a share by 10 to 60% of itself, and typically moves a centre by 0.1 eV, or by 0.3 for an early metal's d and 0.7 for a metal's p."}, "notes": ["Our DFT code projects the states on free atoms' orbitals, made orthogonal by Löwdin's method, and our own script averages over energy, so counts and shares are approximate.", "A shell's centre is the mean energy of the middle 80% of its filled states, over all its element's atoms, and its marks are the means around their 10% and 90% points. Its count includes its share of the bonds, so a formally empty shell has one too.", "Energies are from the Fermi level, and states are counted down to −12 eV. A shell may have gaps between its marks, so its centre is a mean and needn't be a level. Weight in a distant band can pull a mark far out, and the centre too.", "Densities of states are of both spins, and are converged to about 5%, except beside narrow peaks and in dips. Those at the Fermi level are averaged over about 0.1 eV, so beside a steep edge they take in its tail.", "The rest of the states lies in shells that aren't named, such as most elements' outer s, or in no orbital, as between the atoms. Most metals' empty p shells aren't projected on, so their neighbours' counts and shares take in part of that weight.", "The empty d shells of Sr and Ca are projected on for the shares, and not for the counts.", "The d shells of Sr and Ca are wide enough to take in part of the neighbours' states, so their weight at the Fermi level can be too high.", "The remaining notes are on the crystal's structure and ground state.", "r²SCAN can give a metal moments that are too large, or that the real one lacks, and can choose the wrong order."], "values": {"filled_shells": {"Ni 3d": {"electrons_per_atom": 8.9, "centre_eV": -1.86, "lower_mark_eV": -3.4, "upper_mark_eV": -0.5}}, "states_at_the_fermi_level_per_eV_per_atom": 0.89, "mean_states_per_eV_per_atom_in_ranges_from_the_fermi_level": {"−1.5 to 0 eV": 2.18, "−0.3 to 0 eV": 1.25, "0 to 0.3 eV": 0.74, "0 to 1.5 eV": 0.55}, "shares_at_the_fermi_level_percent": {"Ni 3d": 84, "Sr 4d": 2, "Ca 3d": 1, "the rest": 12}, "states_at_the_fermi_level_per_eV_per_atom_of_its_element": {"Sr 4d": 0.22, "Ca 3d": 0.16, "Ni 3d": 0.9}}, "structure": {"cell": {"a": 3.89, "b": 4.949, "c": 8.584}, "sites": [["Sr", "1a", 0, 0, 0], ["Ca", "1g", 0, 0.5, 0.5], ["Ni", "1d", 0.5, 0, 0.5], ["Ni", "1f", 0.5, 0.5, 0], ["Ni", "2q", 0, 0, 0.3394], ["Ni", "2r", 0, 0.5, 0.1737], ["Ni", "4v", 0.5, 0.2528, 0.2552]], "relaxed_in": "r²SCAN", "starting_structure": "a calculated one from the Alexandria database"}, "ground_state": {"method": "r²SCAN", "program": "our DFT code", "energy_above_hull_meV_per_atom": 22, "magnetic_order": "ferromagnetic"}, "notes_on_the_results": {"notes": ["Within 1.5 eV of the Fermi level the density of states, per eV and atom and averaged over about 0.1 eV, is highest (2.92) at −1.15 eV. Within 1.5 eV of the Fermi level it is lowest (0.30) at +1.05 eV."]}, "run_times": {"this_property": ["Our DFT code, r²SCAN single point with density of states, 2 runs (12 atoms, 252 k-points, 1,768-point k-mesh for the density of states, spin-polarised): 2.2 to 2.9 min each on 16 vCPUs (Intel Xeon).", "Of these, the runs added for the analysis of the shells (methods run: r²SCAN) used 46 vCPU-minutes.", "Of these, the runs added for the analysis of the Fermi level (methods run: r²SCAN) used 36 vCPU-minutes.", "A calculation may also rest on runs that weren't added for it."]}}